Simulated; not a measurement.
{"formula": "NbW2Te2Se4", "space_group": "P3m1", "property": "relaxed structure and formation energy", "method": {"name": "r²SCAN+rVV10", "program": "our DFT code", "known_error": "On layered crystals in our tests, it missed measured formation enthalpies by 0.08 eV per atom and volumes by 1.9% on average. Its competing phases and elements may have used any of our builds. Put on one zero, their energies agreed within 0.13 meV per atom in nine of ten, but about one magnetic run in fifty ended in another state."}, "notes": ["A learned potential took the relaxation's first steps, and DFT finished it. No distortion of lower symmetry was looked for, except any that an order of spins or orbitals brings, so the crystal may be unstable against one.", "The values with spin–orbit coupling rest on a further run, with no atom moved and the spins started along c. All the others leave it out. In our tests on six compounds, our DFT code and VASP differed by 0.01 eV per atom on average in the coupling's effect on the formation energy.", "The hull is built from a list of measured and predicted phases of these elements, in the same method. Most of those were relaxed by a learned potential and then loosely by DFT, which in a few left the potential's cell as it was.", "In our tests the cohesive energies of 22 transition metals missed by 0.4 eV per atom on average, and a compound carries its elements' errors in proportion.", "The states at the Fermi level are averaged over about 0.1 eV.", "A label such as W1 counts that element's sites, in the structure's order.", "The formation energy is relative to bcc Nb, bcc W, trigonal Te and trigonal Se.", "Our list of phases has no other structure of this formula, so none was compared.", "r²SCAN+rVV10 can give a metal moments that are too large, or that the real one lacks, and can choose the wrong order."], "caution": "Some of these results are doubtful; see the notes after them.", "structure": {"cell": {"a": 3.378, "c": 21.176}, "sites": [["Nb", "1a", 0, 0, 0], ["W", "1a", 0, 0, 0.3606], ["W", "1b", "1/3", "2/3", 0.6679], ["Te", "1b", "1/3", "2/3", 0.0938], ["Te", "1b", "1/3", "2/3", 0.9063], ["Se", "1a", 0, 0, 0.5905], ["Se", "1a", 0, 0, 0.7453], ["Se", "1b", "1/3", "2/3", 0.2832], ["Se", "1b", "1/3", "2/3", 0.438]], "relaxed_in": "r²SCAN+rVV10", "before_relaxation": {"source": "a calculated one from the Alexandria database", "space_group": "P3m1", "cell": {"a": 3.4, "c": 22.655}, "sites": [["Nb", "1a", 0, 0, 0], ["W", "1a", 0, 0, 0.3573], ["W", "1b", "1/3", "2/3", 0.669], ["Te", "1b", "1/3", "2/3", 0.0881], ["Te", "1b", "1/3", "2/3", 0.9119], ["Se", "1a", 0, 0, 0.596], ["Se", "1a", 0, 0, 0.7421], ["Se", "1b", "1/3", "2/3", 0.2843], ["Se", "1b", "1/3", "2/3", 0.4303]]}}, "values": {"formation_energy_eV_per_atom": -0.515, "energy_above_hull_meV_per_atom": 77, "cohesive_energy_eV_per_atom": 4.89, "band_gap_eV": 0.0, "states_at_fermi_level_per_eV_per_atom": 0.19, "unenhanced_sommerfeld_coefficient_mJ_per_K2_per_mol_of_atoms": 0.45, "density_g_per_cm3": 8.19, "volume_Å3_per_atom": 23.25, "magnetic_order": "ferromagnetic", "kind_of_order_is_decided_in_this_method": false, "net_moment_μB_per_formula_unit": 0.85, "formation_energy_with_spin_orbit_eV_per_atom": -0.497, "band_gap_with_spin_orbit_eV": 0.0, "states_at_fermi_level_with_spin_orbit_per_eV_per_atom": 0.22, "dimensions_of_bonding": 2, "is_polar": true, "nearest_neighbours_Å": {"W–Se": 2.55, "Nb–Te": 2.78}, "neighbours": {"Nb": "6 Te at 2.78 Å and 6 Nb at 3.38 Å [NbTe₆ trigonal prism]", "W1 and W2": "6 Se at 2.55 Å and 6 W at 3.38 Å [WSe₆ trigonal prism]", "Te1 and Te2": "3 Nb at 2.78 Å", "Se1, Se2, Se3 and Se4": "3 W at 2.55 Å"}, "lowest_mixture_of_other_formulas": [{"formula": "WSe2", "space_group": "P6_3/mmc", "share_of_atoms": 0.667, "formation_energy_eV_per_atom": -0.614, "structure_is_from": "the Materials Project"}, {"formula": "NbTe2", "space_group": "C2/m", "share_of_atoms": 0.333, "formation_energy_eV_per_atom": -0.547, "structure_is_from": "the Materials Project"}], "energy_above_that_mixture_meV_per_atom": 77}, "notes_on_the_results": {"notes": ["Through its 6 Te, Nb shares edges with 6 Nb. Through its 6 Se, each W shares edges with 6 W.", "The strongest bonds, judged by their lengths, form layers, and the shortest contact between those is Se–Se at 3.77 Å.", "The magnetic order is undecided, since the lowest states are too close to rank with confidence.", "It has no gap, as the valence and conduction bands overlap, by at least 0.57 eV.", "With spin–orbit coupling it has no gap, as the valence and conduction bands, of both spins together, overlap by at least 0.40 eV. Without it there is none, as they overlap by at least 0.57 eV. The two overlaps come from different k-points, so a change in them needn't all be the coupling's."]}, "run_times": {"relaxation_and_ground_state": ["The learned potential PET-MAD, first guess at the structure, which DFT may not use (9 atoms): 11 s on 4 vCPUs (Intel Xeon).", "Our DFT code, r²SCAN+rVV10 single point, 4 runs (9 atoms): from 8 s (49 k-points, spin-polarised) to 15 s (216 k-points, spin-polarised, light settings) on 4 vCPUs (AMD EPYC), summing to 46 s.", "Our DFT code, r²SCAN+rVV10 single point, 6 runs (spin-polarised, light settings): from 10 s (9 atoms, 288 k-points) to 2.1 min (18 atoms, 108 k-points) on 16 vCPUs, summing to 4.0 min.", "Our DFT code, r²SCAN+rVV10 relaxation, 5 runs (spin-polarised): from 14 s (9 atoms, 225 k-points, 7 steps) to 2.4 min (36 atoms, 225 k-points, 2 steps) on 16 vCPUs, summing to 4.1 min.", "Our DFT code, r²SCAN+rVV10 single point, 2 runs (spin-polarised, light settings): 5.0 min (36 atoms, 72 k-points) and 5.8 min (18 atoms, 144 k-points) on 16 vCPUs (Intel Xeon).", "Our DFT code, r²SCAN+rVV10 single point with band energies, 5 runs (9 atoms, 900 k-points, spin-polarised): from 18 s (bands at 30 k-points) to 94 s (bands at 168 k-points) on 16 vCPUs, summing to 3.7 min.", "Our DFT code, r²SCAN+rVV10 single point with density of states (9 atoms, 144 k-points, 1,152-point k-mesh for the density of states, spin-polarised): 20 s on 16 vCPUs (Intel Xeon).", "Our DFT code, r²SCAN+rVV10+SOC single point with density of states (9 atoms, 144 k-points, 1,152-point k-mesh for the density of states): 65 s on 16 vCPUs (Intel Xeon).", "Our DFT code, r²SCAN+rVV10+SOC single point with band energies (9 atoms, 144 k-points, bands at 18 k-points): 26 s on 16 vCPUs (Intel Xeon).", "Together these used 6.6 vCPU-hours."]}}